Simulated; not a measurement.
{"formula": "Mg2InPN4", "space_group": "Pmn2_1", "property": "point defect", "of": {"defect": "interstitial H"}, "method": {"name": "r²SCAN supercell at one k-point, searched from several starting structures in PBEsol, corrected for its size, and set against HSE06's band edges", "program": "VASP 6.6.1, with our DFT code for the band edges and the permittivity, and pydefect 0.10.1 for the correction", "known_error": "Hydrogen's levels were 0.07 eV from measured ones on average in eight semiconductors, though in wide gaps it came out deep where a shallow state is also seen; formation energies were 0.5 eV off for Schottky and Frenkel pairs, nearly all in halides, and a like calculation of neutral oxygen vacancies was 0.8 eV off."}, "notes": ["Charges from +1 to −1 were calculated, in a supercell of 64 atoms whose images lie 10.0 Å apart. There, at one mean-value k-point, away from Γ, VASP relaxed eleven defect structures with PBEsol, and then, with r²SCAN, the best at each charge that the defect held. A relaxation stops, often at its first step in the second functional, once it is predicted to gain under 4 meV more in the first or 8 meV in the second, and that gain is counted. One that runs out of steps may have up to 50 meV left. The size correction (after Kumagai and Oba) uses a static permittivity of 7.8 to 9.9 by axis.", "Only its likeliest places were calculated, so a lower one may have been missed. Only the nearest neighbours are listed, so longer bonds may be left out. HSE06 often makes so wide a gap too narrow, by a few tenths of an eV or, in the widest, by over 2 eV, so levels may lie further from one edge or both than is given, and one just inside the true gap may be missed. The edges' error also passes into the formation energies of charged states, and of those with a shallow or localised carrier.", "The remaining notes are on the crystal's structure and ground state.", "The gap in r²SCAN is typically 20 to 30% too narrow, by our tests."], "structure": {"cell": {"a": 6.433, "b": 5.662, "c": 5.23}, "sites": [["Mg", "4b", 0.2472, 0.169, 0], ["In", "2a", 0, 0.3522, 0.4981], ["P", "2a", 0, 0.676, 0.9925], ["N", "2a", 0, 0.3938, 0.0828], ["N", "2a", 0, 0.6898, 0.6775], ["N", "4b", 0.2078, 0.8188, 0.1046]], "relaxed_in": "r²SCAN", "starting_structure": "a calculated one from the Alexandria database"}, "values": {"host_band_gap_eV": 3.22, "stable_charges": [1, -1], "transition_levels": [{"charges": "+1/-1", "above_valence_band_eV": 2.71, "below_conduction_band_eV": 0.5}], "formation_energy_with_fermi_level_at_valence_band_top_eV": {"+1": -0.55, "-1": 4.87}, "formation_energy_with_fermi_level_in_mid_gap_eV": 1.05, "growth_for_these_energies": {"favours_the_defect": "most", "chemical_potentials_from_elements_at_0_K_eV": {"H": -0.71}, "in_equilibrium_with": ["H₂ gas at 1000 K and 1 bar"]}}, "ground_state": {"method": "r²SCAN", "program": "our DFT code", "energy_above_hull_meV_per_atom": 8, "magnetic_order": "none"}, "notes_on_the_results": {"notes": ["Aligned by the mean electrostatic potential, HSE06's valence-band top lies 0.65 eV below r²SCAN's, and its conduction-band bottom 0.19 eV above r²SCAN's, whose gap is 2.38 eV with the supercell's settings. Unless it is said below, a deep level stays put while those edges move, so its depth changes by that edge's shift.", "The level (+1/−1) takes more than one electron at once (negative U), and there the charge 0 lies 0.45 eV higher by a hydrogen-like estimate.", "At a charge of +1, it has 1 N at 1.04 Å. At a charge of −1, it has 2 Mg at 1.92 Å, 1 In at 1.94 Å and 2 N at 2.30 Å.", "H₂ is taken as no richer than at 1000 K and 1 bar, and all else is at 0 K. With the Fermi level less than 0.55 eV above the valence-band top its energy is below zero, so it would form until it had pushed the Fermi level back."]}, "run_times": {"this_property": ["Our DFT code, r²SCAN single point (16 atoms, 48 k-points): 7 s on 4 vCPUs (Intel Xeon 6975P-C).", "Our DFT code, HSE06 single point with band energies (16 atoms, 54 k-points, bands at 2 k-points): 54 s on 16 vCPUs (AMD EPYC).", "Our DFT code, r²SCAN single point with band energies (16 atoms, 108 k-points, bands at 4 k-points): 18 s on 4 vCPUs (AMD EPYC).", "Our DFT code, r²SCAN DFPT Γ-point phonons, permittivity and Born charges with their ground state (16 atoms, 96 k-points, further k-points of its own for the field's response): 52 s on 16 vCPUs (AMD EPYC).", "pydefect, finite-size charge corrections, 14 runs: 2 to 3 s each on 4 vCPUs (AMD EPYC), summing to 34 s.", "Its runs, timed or not, include those on the perfect crystal, and any on an element, but not those behind its hull of competing phases."]}}